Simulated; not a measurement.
{"formula": "SnSiP3", "space_group": "Pnma", "property": "lattice thermal conductivity", "of": {"temperature_K": 600}, "method": {"name": "the phonons' Boltzmann equation with three-phonon, four-phonon and isotope scattering but none by electrons, and wave-like tunnelling between branches, on forces from r²SCAN", "program": "The DFT code, phono3py 4.13 and FourPhonon 1.3, with our own scripts for the force constants", "known_error": "Our test against measurement left out runs that failed such a check."}, "notes": ["Sn and Si are ordered here on sites with like surroundings, over which a real sample may mix them at random. The conductivity is the ordered model's. Scattering by disorder is left out, so the disordered alloy's may be several times lower, above all where it mixes unlike masses.", "In r²SCAN the crystal has no gap, or one of under 0.1 eV. Heat that electrons carry, which is most of a good metal's, is left out, and so is their scattering of phonons. In our test, InAs, InSb and black phosphorus, whose calculated gaps are under 0.1 eV, came within 13% of their measured conductivities. Cu, TiC and θ-TaN came within 15% of the lattice's part in published calculations that have that scattering, but W was 4 times as high. Al was about 2 to 3.5 times as high as published even without it. TiN, HfN, TaC and NbC, which were checked for their high values, were 4 to 9 times as high as published lattice parts.", "An element's sites are numbered in the order in which the structure lists them.", "The supercells' electrons are smeared by 0.2 eV, which weakens any anomaly that comes from the Fermi surface.", "Wavevectors q are in the reciprocal axes of the conventional cell.", "The values leave out spin–orbit coupling."], "caution": "Some of these results are doubtful; see the notes after them.", "structure": {"cell": {"a": 6.314, "b": 10.292, "c": 6.547}, "sites": [["Sn", "4a", 0, 0, 0], ["Si", "4c", 0.0198, 0.25, 0.416], ["P", "4c", 0.3832, 0.25, 0.4029], ["P", "8d", 0.0881, 0.5707, 0.4115]], "relaxed_in": "r²SCAN", "starting_structure": "a calculated one from the Alexandria database"}, "values": {"conductivity_W_per_m_K": null}, "ground_state": {"method": "r²SCAN", "program": "dft", "energy_above_hull_meV_per_atom": 32, "magnetic_order": "none"}, "notes_on_the_results": {"notes": ["The conductivity isn't settled, since the mesh of phonons is too coarse for it.", "The solution itself came to 2.17 W/(m K), as a mean over directions. That and the figures below may be far off, and count as no values. The force constants were fitted to the forces in 70 randomly displaced supercells, without the long-range forces of Born charges, which need a gap.", "By direction, the solution came to 2.30 W/(m K) along a, 2.80 along b and 1.43 along c.", "The heat capacity is 1.88 MJ/(m³ K). In displacements as large as classical thermal motion's, the cubic forces are 25% of the harmonic ones. The strongest bonds set that figure, which says little of a loosely held atom. Over all the modes, most of which carry little heat, the phonons' widths are on average 3.5% of their frequencies. Four-phonon collisions make 13% of the scattering of those that carry the heat.", "Half of the heat is carried by phonons below 45 cm⁻¹, and nine tenths below 156, in a spectrum that reaches 480 and whose widest gap runs from 350 to 394. Half is carried by free paths of over 29 nm, in modes that hold 0.45% of the heat capacity. Half is carried by phonons that are faster than 2.6 km/s, and half by those that live longer than 9.6 ps. These medians follow whichever modes still carry the heat, so more scattering can raise them.", "By frequency, in steps of 25 cm⁻¹ from zero, the shares of the heat are 23, 35, 12, 6, 7, 7, 3, 1, 1 and 1%, with 4% above 250. By branch, counted from the lowest at each wavevector, the first 6 carry 28, 18, 7, 14, 2 and 1%, and the other 54 together 30%.", "These are the 8 modes with the largest shares of the heat on this mesh of 315 wavevectors, each with its number of equivalent wavevectors, its frequency, speed and lifetime, and their joint share: branch 1 at q = (1/9, 0, 0), ×2, 15 cm⁻¹, 2.5 km/s, 180 ps, 5.5%; branch 1 at q = (0, 0, 1/7), ×2, 20 cm⁻¹, 2.6 km/s, 110 ps, 5.1%; branch 2 at q = (1/9, 0, 0), ×2, 18 cm⁻¹, 2.9 km/s, 75 ps, 3.1%; branch 4 at q = (0, 1/5, 0), ×2, 43 cm⁻¹, 6.1 km/s, 14 ps, 3.0%; branch 4 at q = (1/9, 1/5, 0), ×4, 49 cm⁻¹, 5.2 km/s, 11 ps, 2.8%; branch 4 at q = (1/9, 0, 1/7), ×4, 45 cm⁻¹, 4.6 km/s, 13 ps, 2.8%; branch 2 at q = (0, 1/5, 0), ×2, 20 cm⁻¹, 3.0 km/s, 54 ps, 2.8%; branch 1 at q = (0, 1/5, 0), ×2, 18 cm⁻¹, 2.6 km/s, 69 ps, 2.7%. The modes nearest Γ also stand for the longer waves that the mesh misses, so their shares, and those of the lowest frequencies, depend on the mesh.", "It would be 14% higher without four-phonon scattering, 1% higher with one isotope of each element, and the same by relaxation times. Tunnelling between modes gives 8% of it, or 0.18 W/(m K), which is left out of the shares of the heat above. Our own correction for the longest sound waves, which phono3py's mesh samples poorly, gives 16% of the conductivity. In grains of 100 nm, whose walls scatter every phonon, it is 1.51 W/(m K), or 70% as much. That includes 0.18 W/(m K) of tunnelling, which was calculated again with the walls' scattering added to the modes' widths. Of the heat in those grains, tunnelling aside, half is carried below 63 cm⁻¹ and nine tenths below 184, and the lowest three branches carry 38%. With tunnelling, the conductivity within such a grain is 1.50 W/(m K) along a, 2.12 along b and 0.90 along c. Tunnelling isn't calculated again for the mean values without four-phonon scattering and with one isotope of each element, but is held at 0.18 W/(m K).", "By the fitted force constants, the lowest optical mode at Γ is 39 cm⁻¹, with 83% of its kinetic energy on Sn and 16% on P (14% on P2); and the lowest mode of the waves that double the cell, at q = (0, 1/2, 0), is 40 cm⁻¹, moving the atoms mostly along a, with 63% of its kinetic energy on Sn and 31% on P (24% on P2). Under 40 cm⁻¹ the fit can be off by tens of cm⁻¹, and can hide a weak instability. A mode can be low because its atoms are heavy, so these shares needn't show which atom is held most loosely.", "A separate calculation of its harmonic spectrum, by frozen waves, found no imaginary mode at its own wavevectors."]}, "run_times": {"this_property": ["Drawing of randomly displaced supercells: 2 s on 4 vCPUs (AMD EPYC).", "r²SCAN single point, 74 runs: from 13 s (60 atoms, 12 k-points) to 2.1 min (100 atoms, 48 k-points) on 16 vCPUs (AMD EPYC), summing to 41 min.", "phono3py and FourPhonon, phonon Boltzmann transport with three-phonon scattering and randomly sampled four-phonon processes, after a fit of force constants to given forces (20 atoms, 315 three-phonon q-points): 5.7 min on 16 vCPUs (AMD EPYC).", "Together these used 12 vCPU-hours."]}}